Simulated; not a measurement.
{"formula": "SbPS", "space_group": "P1", "property": "band gap under pressure", "method": {"name": "r²SCAN+rVV10, from cells of slightly less and more volume with the shape and atoms relaxed, at 0 K", "program": "dft", "known_error": "In our tests of r²SCAN on nine mostly stiff crystals without moments, the gap's dE/d ln V was on average 1.0 eV from the measured one and its dE/dP 7 meV per GPa, though a soft crystal's error per GPa can be many times that."}, "notes": ["Its molecules, chains or layers are only weakly bound to one another, so the modulus, and any slope per GPa, is rough.", "The slopes leave out spin–orbit coupling, which can change them.", "The remaining notes are on the crystal's structure and ground state.", "Without spin–orbit coupling, a narrow gap in r²SCAN+rVV10 of a compound of Sb, Te, Hg or Tl can be too wide as well as too narrow.", "With spin–orbit coupling a gap in r²SCAN+rVV10 is usually too narrow, so it needn't be nearer the real one than the gap without."], "structure": {"cell": {"a": 4.489, "b": 5.97, "c": 6.782, "alpha": 107.88, "beta": 91.25, "gamma": 112.28}, "sites": [["Sb", "1a", 0, 0, 0], ["Sb", "1a", 0.4163, 0.5598, 0.733], ["P", "1a", 0.0451, 0.5843, 0.0148], ["P", "1a", 0.4381, 0.703, 0.2799], ["S", "1a", 0.1951, 0.7753, 0.542], ["S", "1a", 0.7427, 0.0888, 0.3142]], "relaxed_in": "r²SCAN+rVV10", "starting_structure": "a calculated one from the Alexandria database"}, "values": {"gap_slope_with_pressure_meV_per_GPa": -176, "gap_slope_with_log_volume_eV": 2.69, "least_direct_gap_slope_with_log_volume_eV": 4.11, "hydrostatic_bulk_modulus_GPa": 15.3}, "ground_state": {"method": "r²SCAN+rVV10", "program": "dft", "energy_above_hull_meV_per_atom": 116, "band_gap_eV": 1.17, "band_gap_with_spin_orbit_eV": 1.05, "magnetic_order": "none"}, "notes_on_the_results": {"notes": ["With 2% less and more volume (steps of 0.02 in ln V), and the shape and atoms relaxed, the pressure changes by +0.33 and −0.29 GPa, which is a bulk modulus of 15.3 GPa. Each 1% of volume changes a by 0.47%, b by 0.43% and c by 0.01%, and the angles too.", "The r²SCAN+rVV10 gap changes by −54 meV when squeezed and by +54 meV when stretched, so dE/d ln V is 2.69 eV and dE/dP is −176.0 meV per GPa.", "The least direct gap changes by −85 meV when squeezed and by +80 meV when stretched, so its dE/d ln V is 4.11 eV and its dE/dP is −269.0 meV per GPa."]}, "run_times": {"this_property": ["r²SCAN+rVV10 relaxation in a fixed cell, 11 runs (6 atoms, 294 k-points): from 15 s (3 steps) to 54 s (6 steps) on 16 vCPUs, summing to 6.8 min.", "r²SCAN+rVV10 single point with band energies, 3 runs (6 atoms, 60 k-points): from 20 s (bands at 73 k-points) to 22 s (bands at 121 k-points) on 4 vCPUs (Intel Xeon), summing to 63 s.", "Together these used 1.9 vCPU-hours."]}}